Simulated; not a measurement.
{"material": "amorphous SiO₂/largely crystalline HfO₂ with an oxide layer of 75% Dy and 25% Lu", "family": "dipole layers between amorphous silica and largely crystalline hafnia", "design": {"dopant": "Dy", "codopant": "Lu", "share": 25}, "added_cations_1e14_per_cm2": {"Dy": 5.44, "Lu": 1.81}, "method": "Learned potentials made this structure. NEP89 quenched the two films, and PET-MAD relaxed them, and then, with every mass set to 25 u, melted the middle of the stack at 5000 K, held it at 3200 K for 4.5 ps, cooled it to 1400 K in 9 ps and then to 100 K, and relaxed it. r²SCAN in our DFT code at 500 eV (PAW, Γ point, dipole correction) then relaxed it for up to 12 steps, towards 0.12 eV/Å. Atoms tagged 0 stayed where the potentials put them, and those tagged 2 moved as one body. The undoped stacks' and crystalline oxides' values were calculated beforehand in our DFT code, with the same PAW files. A threshold shift is the vacuum step of a blank, which is the same stack with a layer of HfO₂, less this stack's. The learned potential is poor for open 4f shells, so it melted Y in place of Dy, and only the DFT relaxation tells the two apart. There Dy is trivalent, with its 4f electrons held in the core, so their levels are left out of the gap.", "check_against_measurements": "This method missed its check: for six elements, differences between mean shifts were 0.32 V off, where 0.25 was allowed and predicting no change gives 0.44. That supports a large change's direction, and not its size. The other quantities are unchecked. Measured with Dy alone, in other stacks: about −0.25 V from a 1 nm cap, of which an unknown share reached the interface (Van Elshocht et al., Journal of Vacuum Science and Technology B 27, 209, 2009). No measured shift was compared for Lu.", "limits": "There is no silicon channel, gate metal or fixed charge, and the layer was put at the interface by hand. The potentials have no explicit long-range electrostatics. PET-MAD's energies favour large dipoles more than r²SCAN's do, so it probably exaggerates differences between layers. The slab's free faces can set its gap. The melt's height is fixed by an assumed volume for each oxide, which the added thickness mostly repeats.", "note": "This is one small glass. Its step scatters from glass to glass by 0.6 to 1.2 V, depending on the layer, so only the mean of many is a prediction. A state's shares are as our DFT code divides it among the atoms, and another division would give other shares.", "caution": "Some of these results are doubtful; see the notes after them.", "zero_of_the_shifts": "The blank only adds HfO₂ to HfO₂, which should shift nothing, yet its vacuum step lies 0.26 ± 0.05 V from that of the stack with no layer, for an unknown cause. So the zero of these shifts is unsure by about that much, and those from the blank were mostly more negative than the measured ones.", "threshold_shift_of_all_cells_V": {"mean": -0.38, "standard_error": 0.07, "cells": 128, "mean_from_the_stack_with_no_layer": -0.116}, "r2SCAN": {"vacuum_step_hafnia_less_silica_eV": -1.846, "slab_gap_eV": 3.932, "highest_filled_state_shares": {"O": 0.94, "Si": 0.01, "Hf": 0.01, "Dy": 0.01, "Lu": 0.02}, "lowest_empty_state_shares": {"O": 0.38, "Si": 0.0, "Hf": 0.62, "Dy": 0.0, "Lu": 0.0}, "threshold_shift_V": 0.156, "largest_force_left_eV_per_angstrom": 0.105, "dopants": {"Dy": {"effective_coordination_number": 5.44, "oxygen_bond_angstrom": 2.281, "share_of_its_oxygens_on_Si": 0.52, "share_of_its_oxygens_on_Hf": 0.61}, "Lu": {"effective_coordination_number": 5.31, "oxygen_bond_angstrom": 2.224, "share_of_its_oxygens_on_Si": 0.55, "share_of_its_oxygens_on_Hf": 0.45}}, "Si_O_Si_bridges": 41, "oxygens_on_one_Si": 14, "O_O_bonds": 0}, "structure_from_the_learned_potentials": {"cell_angstrom": [10.5, 10.5, 29.0], "elements": "O O O O O O O O O Si O O Si Si O Si Si Si O O O O O O O Si O O O O O Si O O O O O O O O O O Si Si Si O Si O O O Si O O O Si Si O O Si Si Si O Si O Si Si O O Si O Si Si O Hf O O O O O O O Hf Hf O O O Hf Hf O Hf O O O Hf Hf O Hf O O O Hf O O O O O O Hf O O O O Hf O O Hf O Hf Hf O O O O Hf O Hf O O O O O Hf O Hf Hf O Hf Hf O Hf O Hf O O O O O O Dy Dy O O O Dy O Lu Dy Dy Lu Dy O O O O", "tags": "10010001001010111010110111011000110111100011001000000010111011111011000022212112122111212112221111111212121121222111112212211211122222122122212211111111111111111111", "positions_angstrom": [[1.688, 3.422, 14.605], [7.977, 2.748, 6.829], [0.426, 9.484, 7.411], [3.976, 3.138, 13.062], [2.584, 2.646, 5.701], [4.185, 0.449, 6.162], [9.515, 9.741, 5.224], [1.558, 5.596, 9.825], [2.039, 4.202, 7.728], [7.746, 1.691, 8.024], [1.242, 0.641, 10.141], [6.371, 1.012, 7.567], [2.656, 0.562, 9.338], [0.568, 9.525, 5.785], [7.916, 5.91, 12.816], [5.377, 5.321, 9.668], [1.467, 5.89, 11.4], [9.56, 9.828, 8.199], [6.336, 10.294, 10.331], [1.297, 8.131, 5.287], [8.512, 6.167, 10.148], [4.198, 1.211, 9.41], [8.597, 4.931, 5.587], [0.358, 9.853, 12.254], [7.454, 2.049, 9.595], [2.316, 3.202, 13.107], [0.085, 3.268, 6.199], [8.978, 8.09, 12.177], [5.658, 6.734, 10.364], [8.351, 9.051, 7.443], [9.152, 0.88, 8.029], [5.559, 10.349, 6.82], [9.012, 3.942, 14.149], [2.245, 7.186, 11.816], [2.138, 6.81, 7.463], [3.445, 9.591, 9.91], [9.856, 9.383, 9.717], [6.788, 1.458, 12.316], [10.389, 5.913, 11.944], [9.245, 4.48, 8.171], [2.243, 1.184, 7.854], [7.773, 6.522, 7.538], [8.89, 6.546, 11.677], [4.943, 4.363, 12.459], [9.147, 3.828, 6.663], [1.614, 5.299, 5.404], [7.607, 4.784, 13.932], [8.038, 7.598, 5.202], [1.598, 0.23, 5.452], [6.657, 4.666, 8.798], [1.607, 3.85, 6.209], [4.051, 5.562, 8.721], [10.165, 6.702, 6.567], [6.602, 9.758, 5.681], [7.369, 1.046, 10.906], [1.216, 6.734, 6.128], [5.052, 8.522, 13.62], [0.381, 7.863, 14.099], [4.961, 10.216, 9.452], [2.69, 1.112, 6.284], [9.936, 8.902, 13.244], [6.355, 3.936, 13.269], [10.397, 10.468, 10.818], [4.51, 5.787, 12.939], [4.922, 9.372, 14.935], [8.066, 5.465, 8.719], [5.061, 4.201, 10.851], [9.016, 0.781, 11.152], [8.619, 6.443, 6.166], [5.19, 9.317, 8.052], [2.451, 5.576, 8.476], [8.099, 9.102, 5.831], [5.544, 3.962, 21.981], [4.075, 7.462, 23.368], [2.779, 2.215, 23.743], [7.201, 7.558, 17.944], [5.221, 9.212, 23.794], [7.255, 5.641, 19.95], [1.815, 7.918, 17.946], [8.074, 3.963, 21.791], [2.027, 5.737, 19.93], [6.661, 5.712, 22.272], [1.41, 2.215, 22.268], [1.624, 6.389, 15.975], [9.408, 2.114, 19.912], [4.146, 2.137, 19.801], [1.411, 9.214, 22.266], [2.981, 3.862, 19.611], [10.472, 2.212, 23.795], [3.016, 0.456, 19.646], [9.899, 5.268, 16.215], [2.78, 9.216, 23.741], [2.778, 5.718, 23.742], [4.074, 0.462, 23.371], [8.178, 3.762, 19.698], [6.903, 0.547, 18.058], [5.509, 2.227, 18.186], [1.718, 3.841, 18.017], [9.5, 0.412, 18.076], [6.858, 2.228, 20.104], [1.533, 8.478, 15.77], [2.824, 7.464, 21.784], [1.606, 9.242, 20.162], [5.219, 5.711, 23.794], [4.515, 7.055, 18.441], [8.029, 5.715, 23.748], [7.216, 3.611, 17.849], [8.691, 3.594, 16.307], [0.294, 3.964, 21.982], [6.872, 9.198, 20.105], [0.295, 7.464, 21.981], [10.473, 9.214, 23.794], [9.325, 7.463, 23.374], [10.272, 2.312, 16.388], [1.626, 2.236, 20.106], [0.667, 5.718, 17.709], [9.34, 9.242, 19.95], [0.26, 9.24, 18.549], [4.073, 3.961, 23.372], [8.075, 0.463, 21.789], [1.592, 0.498, 18.119], [8.031, 2.215, 23.749], [8.076, 7.462, 21.79], [0.299, 2.19, 18.399], [7.79, 1.818, 15.487], [6.662, 2.214, 22.274], [4.105, 9.276, 19.83], [9.699, 4.104, 18.389], [3.632, 9.008, 15.944], [2.824, 0.464, 21.785], [5.546, 0.464, 21.982], [9.327, 0.462, 23.372], [0.296, 0.463, 21.978], [1.41, 5.715, 22.268], [2.99, 7.602, 19.589], [5.221, 2.212, 23.798], [6.662, 9.213, 22.271], [8.147, 0.436, 19.666], [5.548, 7.462, 21.98], [9.324, 3.963, 23.375], [8.03, 9.216, 23.747], [8.202, 7.532, 19.645], [2.822, 3.964, 21.787], [10.472, 5.714, 23.796], [10.264, 8.891, 16.628], [1.486, 10.489, 15.121], [4.943, 2.48, 16.285], [6.273, 9.417, 15.889], [3.172, 1.055, 16.096], [6.052, 5.672, 17.664], [1.542, 1.917, 12.596], [4.245, 0.53, 17.924], [9.204, 9.986, 14.219], [0.528, 5.412, 14.36], [1.908, 4.604, 12.333], [8.27, 10.324, 16.211], [5.546, 9.121, 18.134], [0.16, 1.384, 14.184], [6.021, 1.938, 14.253], [4.36, 7.617, 11.854], [9.981, 7.001, 18.804], [7.166, 5.026, 15.491], [4.666, 4.216, 18.571], [4.571, 0.432, 14.532]]}, "structure_after_r2SCAN": {"cell_angstrom": [10.5, 10.5, 29.0], "elements": "O O O O O O O O O Si O O Si Si O Si Si Si O O O O O O O Si O O O O O Si O O O O O O O O O O Si Si Si O Si O O O Si O O O Si Si O O Si Si Si O Si O Si Si O O Si O Si Si O Hf O O O O O O O Hf Hf O O O Hf Hf O Hf O O O Hf Hf O Hf O O O Hf O O O O O O Hf O O O O Hf O O Hf O Hf Hf O O O O Hf O Hf O O O O O Hf O Hf Hf O Hf Hf O Hf O Hf O O O O O O Dy Dy O O O Dy O Lu Dy Dy Lu Dy O O O O", "tags": "10010001001010111010110111011000110111100011001000000010111011111011000022212112122111212112221111111212121121222111112212211211122222122122212211111111111111111111", "positions_angstrom": [[1.741, 3.304, 14.526], [7.977, 2.748, 6.829], [0.426, 9.484, 7.411], [3.879, 3.153, 12.884], [2.584, 2.646, 5.701], [4.185, 0.449, 6.162], [9.515, 9.741, 5.224], [1.527, 5.569, 9.8], [2.039, 4.202, 7.728], [7.746, 1.691, 8.024], [1.267, 0.641, 10.106], [6.371, 1.012, 7.567], [2.682, 0.554, 9.322], [0.568, 9.525, 5.785], [7.785, 5.996, 12.685], [5.385, 5.337, 9.634], [1.379, 5.931, 11.35], [9.56, 9.828, 8.199], [6.384, 10.31, 10.272], [1.297, 8.131, 5.287], [8.51, 6.22, 10.085], [4.214, 1.218, 9.399], [8.597, 4.931, 5.587], [0.36, 9.886, 12.206], [7.464, 2.087, 9.58], [2.229, 3.212, 12.964], [0.085, 3.268, 6.199], [8.919, 8.152, 12.056], [5.685, 6.744, 10.322], [8.351, 9.051, 7.443], [9.152, 0.88, 8.029], [5.559, 10.349, 6.82], [8.917, 4.006, 13.952], [2.129, 7.254, 11.72], [2.138, 6.81, 7.463], [3.476, 9.59, 9.905], [9.857, 9.4, 9.716], [6.763, 1.472, 12.254], [10.306, 5.946, 11.899], [9.245, 4.48, 8.171], [2.243, 1.184, 7.854], [7.773, 6.522, 7.538], [8.826, 6.604, 11.604], [4.848, 4.412, 12.366], [9.147, 3.828, 6.663], [1.614, 5.299, 5.404], [7.507, 4.84, 13.764], [8.038, 7.598, 5.202], [1.598, 0.23, 5.452], [6.657, 4.666, 8.798], [1.607, 3.85, 6.209], [4.051, 5.562, 8.721], [10.165, 6.702, 6.567], [6.602, 9.758, 5.681], [7.384, 1.063, 10.869], [1.216, 6.734, 6.128], [4.867, 8.828, 13.271], [0.302, 7.868, 13.962], [4.989, 10.235, 9.439], [2.69, 1.112, 6.284], [9.883, 8.925, 13.123], [6.25, 3.964, 13.166], [10.413, 10.511, 10.775], [4.408, 5.843, 12.834], [4.678, 9.561, 14.655], [8.066, 5.465, 8.719], [5.016, 4.214, 10.778], [9.041, 0.835, 11.132], [8.619, 6.443, 6.166], [5.19, 9.317, 8.052], [2.451, 5.576, 8.476], [8.099, 9.102, 5.831], [5.357, 4.033, 21.659], [3.888, 7.533, 23.046], [2.592, 2.286, 23.421], [7.02, 7.691, 17.577], [5.034, 9.283, 23.472], [7.086, 5.726, 19.598], [1.692, 8.046, 17.677], [7.887, 4.035, 21.469], [1.826, 5.799, 19.554], [6.474, 5.783, 21.95], [1.223, 2.286, 21.946], [1.552, 6.412, 15.823], [9.212, 2.165, 19.633], [3.978, 2.2, 19.528], [1.224, 9.285, 21.944], [2.838, 3.922, 19.305], [10.285, 2.283, 23.473], [2.834, 0.538, 19.314], [9.798, 5.315, 16.02], [2.593, 9.288, 23.419], [2.591, 5.789, 23.42], [3.887, 0.533, 23.049], [8.027, 3.834, 19.402], [6.68, 0.604, 17.77], [5.35, 2.291, 17.92], [1.631, 3.814, 17.69], [9.3, 0.482, 17.798], [6.675, 2.308, 19.8], [1.477, 8.564, 15.578], [2.637, 7.535, 21.462], [1.439, 9.325, 19.865], [5.032, 5.782, 23.472], [4.37, 7.111, 18.174], [7.842, 5.786, 23.425], [7.103, 3.664, 17.574], [8.583, 3.638, 16.068], [0.107, 4.036, 21.66], [6.665, 9.261, 19.783], [0.108, 7.535, 21.659], [10.286, 9.285, 23.472], [9.138, 7.534, 23.052], [10.187, 2.381, 16.125], [1.452, 2.308, 19.816], [0.55, 5.782, 17.518], [9.14, 9.315, 19.666], [0.071, 9.308, 18.277], [3.886, 4.032, 23.05], [7.888, 0.535, 21.467], [1.389, 0.585, 17.833], [7.844, 2.287, 23.426], [7.889, 7.534, 21.467], [0.129, 2.24, 18.155], [7.718, 1.865, 15.27], [6.475, 2.285, 21.952], [3.937, 9.379, 19.454], [9.615, 4.183, 18.19], [3.588, 8.884, 15.697], [2.637, 0.535, 21.463], [5.359, 0.535, 21.66], [9.14, 0.533, 23.05], [0.109, 0.535, 21.656], [1.222, 5.786, 21.946], [2.854, 7.687, 19.29], [5.034, 2.284, 23.476], [6.475, 9.284, 21.949], [7.933, 0.494, 19.362], [5.361, 7.534, 21.658], [9.137, 4.034, 23.053], [7.843, 9.287, 23.424], [7.986, 7.627, 19.303], [2.635, 4.035, 21.465], [10.284, 5.785, 23.474], [10.147, 8.969, 16.366], [1.405, 10.57, 14.94], [4.844, 2.689, 16.028], [6.09, 9.686, 15.512], [2.836, 1.56, 15.839], [5.894, 5.728, 17.357], [1.333, 2.044, 12.381], [4.003, 0.698, 17.554], [9.108, 10.02, 14.036], [0.478, 5.451, 14.234], [1.824, 4.684, 12.338], [8.119, 10.355, 15.965], [5.303, 9.209, 17.711], [-0.007, 1.392, 13.97], [5.869, 1.951, 14.128], [4.246, 7.665, 11.664], [9.812, 7.108, 18.513], [7.089, 5.126, 15.312], [4.544, 4.293, 18.338], [4.198, 0.615, 14.396]]}, "notes_on_the_results": {"known_limit": "Where our DFT code holds a lanthanide's 4f shell in the core, it uses pslibrary's PAW files with an added f projector. That projector was set by agreement with VASP, so a repeat in VASP isn't wholly independent. "}, "run_times": ["melt and quench of 2 cells with the learned potential PET-MAD, 64 runs (164 atoms): 1,991 to 6,834 s each on 4 vCPUs (AMD EPYC, Intel Xeon).", "r²SCAN relaxation in our DFT code, 128 runs (164 atoms): 151 to 884 s each on 16 vCPUs (AMD EPYC, Intel Xeon).", "HSE06 single point in our DFT code, 4 runs (164 atoms): 485 to 964 s each on 16 vCPUs (AMD EPYC, Intel Xeon)."]}